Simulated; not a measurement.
{"material": "amorphous Hf₆₇Ti₂₇Zn₆ oxide", "nominal_atomic_percent": {"Hf": 22.79, "O": 65.99, "Ti": 9.18, "Zn": 2.04}, "how_its_cells_were_made": "The learned potential PET-MAD-S 1.6 cooled 6 melts of about 98 atoms (starting temperature 4200 to 4500 K) at 92 to 99 K/ps, with its pressure corrected to DFT's, to 45% of their starting temperature, and then to 300 K in a few ps. VASP, in r²SCAN+rVV10 without spin, then relaxed each glass's atoms and volume at 0 K. Springs kept the hot anions from pairing. So fast a quench leaves more disorder than a real glass has, and the composition may really crystallise or unmix.", "cell": "Number 2 of 6. One cell's values scatter about the glass's.", "atoms_in_the_cell": {"Hf": 23, "O": 66, "Ti": 9, "Zn": 2}, "structure": {"method": "A learned potential's quench, last relaxed in r²SCAN+rVV10 by our DFT code.", "cubic_cell_side_angstrom": 10.682, "positions_angstrom": {"Hf": [[7.5, 8.88, 4.41], [5.37, 9.03, 8.21], [1.47, 3.39, 6.65], [4.73, 6.9, 3.33], [3.98, 2.96, 4.75], [0.2, 8.83, 0.11], [9.7, 5.81, 6.06], [3.88, 1.46, 7.84], [7.26, 7.2, 10.38], [6.68, 4.14, 1.07], [1.56, 2.81, 10.01], [7.08, 2.01, 3.7], [9.03, 8.45, 7.93], [5.02, 4.28, 9.05], [3.45, 7.52, 10.53], [4.36, 1.79, 0.82], [6.92, 3.76, 6.38], [10.05, 5.09, 1.14], [1.95, 8.26, 5.02], [8.97, 3.55, 9.19], [10.46, 0.91, 8.12], [3.49, 6.16, 6.96], [9.68, 1.52, 1.4]], "O": [[5.88, 5.53, 2.41], [0.99, 8.67, 3.23], [1.13, 0.66, 3.52], [8.01, 0.81, 0.34], [0.22, 3.22, 8.25], [7.56, 1.97, 5.7], [3.78, 5.98, 9.09], [2.88, 1.96, 6.14], [0.34, 6.99, 4.99], [4.99, 1.11, 9.75], [10.42, 7.22, 1.25], [3.42, 9.07, 9.15], [0.12, 1.66, 6.23], [5.49, 8.17, 10.27], [5.99, 2.26, 1.9], [1.91, 0.92, 8.43], [8.62, 7.57, 3.27], [3.25, 4.39, 6.01], [6.85, 10.4, 8.51], [6.35, 5.49, 10.06], [1.22, 5.69, 2.56], [2.4, 1.8, 0.73], [2.71, 3.42, 3.35], [5.62, 5.18, 7.22], [10.48, 1.79, 10.1], [9.31, 9.9, 4.59], [0.19, 3.24, 1.96], [1.43, 7.3, 9.84], [5.82, 3.71, 4.69], [0.03, 10.44, 1.28], [1.56, 5.3, 7.56], [3.7, 6.97, 1.66], [4.93, 1.23, 4.38], [8.97, 8.42, 10.01], [6.48, 6.82, 4.53], [4.87, 7.61, 7.0], [9.66, 5.39, 3.19], [10.25, 6.87, 7.78], [8.95, 1.54, 3.19], [8.53, 1.71, 8.41], [3.97, 10.27, 7.19], [8.03, 5.93, 1.24], [3.12, 3.23, 8.71], [7.19, 7.64, 8.37], [9.28, 10.26, 7.18], [6.55, 9.41, 6.11], [0.42, 9.59, 8.81], [3.38, 6.8, 4.87], [3.96, 0.12, 1.98], [8.09, 5.01, 5.15], [5.69, 8.62, 3.09], [1.24, 9.92, 6.02], [3.24, 9.44, 3.91], [6.84, 10.63, 3.52], [8.55, 4.51, 7.48], [2.17, 9.08, 0.83], [7.66, 3.87, 2.87], [5.46, 2.65, 7.48], [0.4, 4.25, 5.21], [8.52, 7.51, 6.1], [4.65, 3.74, 0.31], [2.26, 7.87, 7.06], [9.59, 5.48, 9.78], [1.09, 4.67, 10.51], [6.88, 3.14, 9.64], [8.77, 3.49, 0.58]], "Ti": [[10.42, 7.19, 3.13], [7.65, 5.69, 3.37], [2.19, 9.56, 7.87], [2.01, 10.09, 2.4], [0.65, 5.91, 9.04], [0.02, 0.27, 4.93], [7.06, 1.19, 9.59], [1.02, 4.14, 3.35], [4.89, 10.31, 3.46]], "Zn": [[7.52, 0.33, 6.63], [6.61, 6.82, 6.52]]}}, "density": {"method": "The volume that VASP's r²SCAN+rVV10 gave after the learned potential's quench.", "known_error": "It was 4% from the measured density (root mean square) in 45 oxide glasses and dense films.", "g_per_cm3": 7.8}, "thermal_conductivity": {"method": "Calculated by the harmonic theory of Allen and Feldman, in r²SCAN+rVV10 without spin, by our plane-wave PAW DFT code. That relaxed the cell's atoms again at its volume, to 0.003 eV/Å, and found its force constants by perturbation theory, at 500 eV and Γ. They were interpolated to 4×4×4 wavevectors, with the long-ranged forces of the Born charges. A mode's diffusivity sums its couplings to the others by the heat flux, and we gave that sum's delta function a Gaussian's standard deviation of 1.1 meV, which is four spacings of the lower half of the modes. The modes have Bose–Einstein statistics, and the structure is frozen at every temperature. Anharmonicity, the long free paths of sound waves, any electrons' heat and a film's interfaces are left out.", "known_error": "It usually reads low, and it failed its check on films. For about 55 bulk oxide glasses at room temperature, it gave a median 0.8 of the measured value, and 0.65 to 1.1 for eight in ten. About a quarter of those were measured as diffusivities, which we multiplied by our own heat capacities. For 19 oxide and nitride films the median was 0.8 too, but that range was 0.5 to 1.6, and it predicted the changes between one laboratory's films no better than assuming none. In–Zn and In–Ga–Zn oxides read 0.45 to 0.75, and no oxide of Hf or Zr could be checked. Other temperatures are nearly unchecked, and the cold values can be much lower still, as Si₃N₄'s was at 100 K.", "at_300_k_w_per_m_k": 0.839, "along_x_y_and_z_at_300_k_w_per_m_k": [0.853, 0.842, 0.822], "by_temperature_w_per_m_k": {"100 K": 0.392, "150 K": 0.551, "200 K": 0.676, "250 K": 0.77, "300 K": 0.839, "400 K": 0.927, "500 K": 0.977, "600 K": 1.01}}, "dielectric_response": {"method": "Perturbation theory in r²SCAN+rVV10 by our DFT code, on a shifted 2×2×2 mesh, with the ions' part from the harmonic modes at Γ. One soft mode can dominate that part in a cell.", "known_error": "These weren't themselves checked against measurements. In 356 oxide cells both constants were a median 2% above those of a method in VASP, whose static constant erred by about 25% against measured oxides. That one was 1.6 to 1.8 times too high for five of nine films with much La or Zr, and only 0.4 to 0.6 of the four highest measured constants, those of Nb₂O₅, SrTa₂O₆, LaLuO₃ and a bismuth borate.", "electronic_dielectric_constant": 4.6, "static_dielectric_constant": 21.1, "mean_born_charges_e": {"Hf": 5.09, "O": -2.51, "Ti": 4.85, "Zn": 2.32}}, "run_times": ["r²SCAN+rVV10 relaxation, perturbation theory with a field and Allen–Feldman sums in our DFT code (100 atoms): 762 s on 16 vCPUs (AMD EPYC)."]}